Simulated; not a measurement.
{"formula": "CeRh2O5", "space_group": "Pnma", "property": "elastic stiffness", "method": {"name": "r²SCAN, from the stresses under strains of about 1% with the atoms relaxed, at 0 K", "program": "dft", "known_error": "In our tests of r²SCAN on semiconductors and insulators without moments, the bulk modulus was typically 6% from the measured one (167 crystals), and the shear modulus 4%, mostly too high (57)."}, "notes": ["The constants are the independent ones, in Voigt's notation, with x along a and y in the plane of a and b.", "The first three moduli are a polycrystal's, as Hill's means of Reuss's and Voigt's bounds, and they give the sound speeds and the Debye temperature. The hydrostatic bulk modulus is a single crystal's, in the limit of zero pressure. The minimum conductivity is Cahill's estimate of what vibrations alone would carry in the same solid fully disordered, at high temperature, and isn't the crystal's.", "An elastically stable crystal can still have unstable vibrations."], "caution": "The crystal's structure or ground state is in some doubt; see the notes after the results.", "values": {"bulk_modulus_GPa": 217, "shear_modulus_GPa": 77.2, "young_modulus_GPa": 207, "poisson_ratio": 0.34, "elastically_stable": true, "elastic_constants_GPa": {"C11": 365, "C12": 132, "C13": 165, "C22": 338, "C23": 171, "C33": 316, "C44": 72.9, "C55": 82.1, "C66": 56.3}, "density_g_per_cm3": 7.78, "hydrostatic_bulk_modulus_GPa": 217, "bulk_modulus_bounds_GPa": [217, 217], "shear_modulus_bounds_GPa": [75.3, 79.1], "universal_anisotropy_index": 0.25, "bulk_over_shear_modulus": 2.81, "young_moduli_along_x_y_z_GPa": [272, 239, 199], "linear_compressibilities_along_x_y_z_per_TPa": [1.47, 1.62, 1.52], "longitudinal_sound_speed_km_per_s": 6.41, "transverse_sound_speed_km_per_s": 3.15, "mean_sound_speed_km_per_s": 3.54, "debye_temperature_K": 468, "minimum_lattice_thermal_conductivity_W_per_m_K": 1.4}, "structure": {"cell": {"a": 7.203, "b": 9.83, "c": 5.133}, "sites": [["Ce", "4c", 0.2367, 0.25, 0.2021], ["Rh", "8d", 0.0827, 0.5588, 0.2499], ["O", "4c", 0.3777, 0.25, 0.5829], ["O", "8d", 0.0167, 0.122, 0.4052], ["O", "8d", 0.1663, 0.0554, 0.9336]], "relaxed_in": "r²SCAN", "starting_structure": "a calculated one from the Materials Project"}, "ground_state": {"method": "r²SCAN", "program": "dft", "energy_above_hull_meV_per_atom": 0, "magnetic_order": "none"}, "notes_on_the_results": {"notes": ["The remaining notes are on the crystal's structure and ground state.", "In our tests on compounds of Rh, Ir, Pd, Pt or Au with oxygen or a halogen, so narrow a gap in r²SCAN was typically 45 to 65% narrower than HSE06's, which may itself be too wide."]}, "run_times": {"this_property": ["r²SCAN relaxation in a fixed cell for the elastic constants, 7 runs (32 atoms, 144 k-points): from 38 s to 3.0 min (both of those: 5 steps) on 16 vCPUs, summing to 11 min."]}}